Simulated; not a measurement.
{"formula": "Ca2AuZnSn2", "space_group": "P-6m2", "property": "Bader charges", "method": {"name": "r²SCAN, with Bader's analysis of the density", "program": "our DFT code", "known_error": "In our tests on over 100 crystals, our DFT code's and VASP's mean charges of an element differed by 0.01 e in the median, and by about 0.3 e at most, in perchlorates, where our DFT code's match a calculation with all the electrons."}, "notes": ["Sites are numbered by element in the order of the structure's list, and are given only where an element's atoms differ by 0.05 e or more.", "A Bader charge is not an oxidation state: in a salt it's usually smaller, and in an alloy it also counts how the atoms share the space.", "Our own script averages the atoms' charges, and gives any maximum of the density on a bond between two like atoms of a non-metal or metalloid to those atoms.", "Electrons between the atoms, as in an electride, count as an atom's unless the density has a maximum there.", "The values leave out spin–orbit coupling."], "values": {"mean_charges_e": {"Ca": 1.41, "Au": -1.21, "Zn": -0.26, "Sn": -0.68}, "charges_of_unlike_sites_e": {"Sn1": -1.01, "Sn2": -0.35}, "mean_basin_volumes_Å3": {"Ca": 14.8, "Au": 30.3, "Zn": 22.6, "Sn": 33.5}}, "structure": {"cell": {"a": 4.639, "c": 8.021}, "sites": [["Ca", "2g", 0, 0, 0.2426], ["Au", "1c", "1/3", "2/3", 0], ["Zn", "1f", "2/3", "1/3", 0.5], ["Sn", "1d", "1/3", "2/3", 0.5], ["Sn", "1e", "2/3", "1/3", 0]], "relaxed_in": "r²SCAN", "starting_structure": "a calculated one from the Open Quantum Materials Database"}, "ground_state": {"method": "r²SCAN", "program": "our DFT code", "energy_above_hull_meV_per_atom": 60, "magnetic_order": "none"}, "run_times": {"this_property": ["Our DFT code, r²SCAN single point with Bader charges (6 atoms, 847 k-points): 16 s on 4 vCPUs (AMD EPYC)."]}}